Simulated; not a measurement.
{"formula": "CoSi", "space_group": "P2_13", "property": "dilute substitutional solute", "of": {"solute": "Se"}, "method": {"name": "r²SCAN supercell, relaxed in a fixed cell and corrected for its strain", "program": "dft", "known_error": "In pure non-magnetic metals, plain r²SCAN missed 22 measured heats of solution by 0.13 eV on average and up to 0.5, 32 changes of volume by 0.6 Å³ and up to 3.8, with transition metals' the worst, and 18 bindings with a vacancy by 0.07 eV and up to 0.2, and all three heats at saturation were 0.3 to 0.7 eV too high; no compound was checked."}, "notes": ["One atom of Se took the place of one of Si or Co in a supercell of 72 atoms that repeats every 9.8 Å, and the atoms were relaxed in the fixed cell. Each of two unlike sites was calculated.", "No site between the atoms was calculated. Each relaxation kept its starting symmetry, so a lower form with less would have been missed. Zero-point motion and the entropy of vibrations are left out."], "caution": "The crystal's structure or ground state is in some doubt; see the notes after the results.", "values": {"replaces": "Si", "heat_of_solution_from_its_element_eV": 2.1, "chemical_potential_of_the_replaced_atom_for_that_heat_from_its_element_eV": -0.96, "heat_of_solution_at_saturation_eV": 2.7, "change_of_volume_Å3_per_solute_atom": 4.7}, "structure": {"cell": {"a": 4.383}, "sites": [["Co", "4a", 0.1043, 0.1043, 0.1043], ["Si", "4a", 0.4064, 0.4064, 0.4064]], "relaxed_in": "r²SCAN", "starting_structure": "a measured one from the Crystallography Open Database"}, "ground_state": {"method": "r²SCAN", "program": "dft", "energy_above_hull_meV_per_atom": 0, "magnetic_order": "none"}, "notes_on_the_results": {"notes": ["Its heat of solution on Si is 2.10 eV, counted from trigonal Se (space group P3_121). That is for the growth of the host that favours the solute most, with a chemical potential, counted from the element at 0 K, of −0.96 eV for Si, in equilibrium with elemental Co. It would be 5.58 eV on Co, in the growth that favours each. At saturation the heat on Si is 2.70 eV, with chemical potentials, counted from the elements at 0 K, of −0.55 eV for Se and −0.90 eV for Si, in equilibrium with solid CoSe (structure by analogy). The higher that is, the less dissolves.", "Relaxing moves the nearest atoms: 7 Co by 0.01 Å outwards on average; 6 Si by 0.08 Å outwards on average. By the cell's stress and the host's bulk modulus, each atom of Se would swell the crystal by 4.7 Å³, or 44% of a mean atom's volume. For the fixed cell's strain, 0.01 eV has been taken off its energy there. No moment was put on the solute.", "The remaining notes are on the crystal's structure and ground state.", "Learned potentials relaxed some other structures of this formula and put them higher, and DFT didn't calculate them, so one may still be lower."]}, "run_times": {"this_property": ["Choice of a supercell: 2 s on 16 vCPUs (AMD EPYC).", "r²SCAN single point, 3 runs (8 atoms, 1,944 k-points): 4 s each on one H100 GPU, summing to 11 s.", "r²SCAN single point, 4 runs (72 atoms): from 2.4 min (3×3×3 k-mesh, spin-polarised) to 6.6 min (6×6×6 k-mesh) on 16 vCPUs (AMD EPYC), summing to 19 min.", "r²SCAN relaxation in a fixed cell, 4 runs (72 atoms, 3×3×3 k-mesh): from 62 s (4 steps) to 2.3 min (7 steps) on 16 vCPUs (AMD EPYC), summing to 6.7 min.", "Together these used 6.7 vCPU-hours and 11 s of an H100.", "Its runs, timed or not, include those on the perfect crystal, but not any shared ones behind its elements' energies and its competing phases."]}}